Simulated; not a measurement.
{"formula": "Co2Ni", "space_group": "C2/m", "property": "plasma frequency and Fermi velocity", "method": {"name": "r²SCAN", "program": "The DFT code and BoltzTraP2 26.3.1", "known_error": "In our tests on 28 metals, its plasma frequencies missed the measured ones by 13% in the median and were mostly too high, most of all in the magnets Fe and FeSn, at 1.7 and 2.6 times the measured."}, "notes": ["BoltzTraP2 interpolated the bands from 845 irreducible k-points. The sums over the Fermi surface are at 300 K, without spin–orbit coupling. The plasma frequency is Drude's, unscreened. All electrons are taken to have one mean free path λ, which isn't calculated. Correlations that make electrons heavier are left out.", "These are the figures of the magnetic order that is given, and can change much with that order.", "The remaining notes are on the crystal's structure and ground state.", "r²SCAN puts the magnetic metals Cr, Fe and Co too low in energy beside many of their compounds, so one that has been made can seem unstable, most of all where that element is among its competing phases.", "r²SCAN can give a metal moments that are too large, or that the real one lacks, and can choose the wrong order."], "values": {"plasma_frequency_eV": 6.55, "rms_fermi_velocity_1e5_m_per_s": 4.55, "resistivity_times_mean_free_path_1e-16_ohm_m2": 7.39, "lowest_plasma_frequency_eV": 6.1, "highest_plasma_frequency_eV": 7.18, "resistivity_times_mean_free_path_along_best_axis_1e-16_ohm_m2": 6.09, "resistivity_times_mean_free_path_along_worst_axis_1e-16_ohm_m2": 9.38, "spin_polarisation_of_current_percent": 66}, "structure": {"cell": {"a": 9.082, "b": 2.459, "c": 5.883, "beta": 104.46}, "sites": [["Co", "4i", 0.0292, 0, 0.3063], ["Co", "4i", 0.3617, 0, 0.9723], ["Ni", "4i", 0.3062, 0, 0.3603]], "relaxed_in": "r²SCAN", "starting_structure": "a calculated one from the Alexandria database"}, "ground_state": {"method": "r²SCAN", "program": "dft", "energy_above_hull_meV_per_atom": 34, "magnetic_order": "ferromagnetic"}, "notes_on_the_results": {"notes": ["The plasma frequency is 7.18 eV along b, 6.33 at 11° from a and 6.10 at 11° from the normal to the ab plane, with a root mean square of 6.55.", "The resistivity times λ is 6.09 × 10⁻¹⁶ Ω m² along b, 7.40 at 16° from a and 9.38 at 16° from the normal to the ab plane, with a harmonic mean of 7.39.", "The mean plasma frequency is 5.97 eV for the majority spin and 2.69 eV for the minority spin, which add in squares. In these sums the two spins have 0.13 and 0.71 states per eV and atom, with root-mean-square velocities of 10.6 and 2.02 × 10⁵ m/s. With one relaxation time, the current's spin polarisation is 66%, in favour of the majority spin.", "The remaining notes are on the crystal's structure and ground state.", "Another structure of this formula, one from Alexandria in space group Cmcm, lies 19 meV per atom below the crystal."]}, "run_times": {"this_property": ["r²SCAN single point with band energies, 4 runs (6 atoms, 1,620 k-points, spin-polarised): from 16 s (bands at 314 k-points) to 28 s (bands at 320 k-points) on 16 vCPUs (AMD EPYC), summing to 93 s.", "BoltzTraP2, band interpolation and Boltzmann transport, 2 runs (6 atoms, 16 bands): 34 s (314 irreducible k-points) and 41 s (845 irreducible k-points) on 4 vCPUs (Intel Xeon).", "Together these used 30 vCPU-minutes."]}}